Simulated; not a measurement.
{"formula": "RbPbClF2", "space_group": "Cmcm", "property": "relaxed structure and formation energy", "method": {"name": "r²SCAN", "program": "dft", "known_error": "On oxides and halides in our tests, it missed measured formation enthalpies by 0.07 eV per atom and volumes by 1% on average. Its competing phases and elements may have used any of our builds. Put on one zero, their energies agreed within 0.13 meV per atom in nine of ten, but about one magnetic run in fifty ended in another state."}, "notes": ["A learned potential took the relaxation's first steps, and DFT finished it. No distortion of lower symmetry was looked for, except any that an order of spins or orbitals brings, so the crystal may be unstable against one.", "The values with spin–orbit coupling rest on a further run, with no atom moved. All the others leave it out. In our tests on four compounds of Pb, formation energies lay 0.12 eV per atom below measured enthalpies on average without the coupling, and 0.03 below with it.", "The hull is built from a list of measured and predicted phases of these elements, in the same method. Most of those were relaxed by a learned potential and then loosely by DFT, which in a few left the potential's cell as it was.", "Without spin–orbit coupling, which lowers free atoms of Tl, Pb, Bi and Po, the cohesive energy is too high.", "The formation energy is relative to bcc Rb, fcc Pb, Cl₂ molecules and F₂ molecules.", "Our list of phases has no other structure of this formula, so none was compared.", "Without spin–orbit coupling, the gap in r²SCAN of a halide of Tl or Pb is typically about 10% too narrow.", "With spin–orbit coupling a gap in r²SCAN is usually too narrow, so it needn't be nearer the real one than the gap without."], "structure": {"cell": {"a": 6.081, "b": 13.311, "c": 5.716}, "sites": [["Rb", "4c", 0, 0.1243, 0.25], ["Pb", "4c", 0, 0.4028, 0.25], ["Cl", "4c", 0, 0.7474, 0.25], ["F", "8e", 0.2832, 0, 0]], "relaxed_in": "r²SCAN", "before_relaxation": {"source": "a calculated one from the Open Quantum Materials Database", "space_group": "Cmcm", "cell": {"a": 5.82, "b": 12.896, "c": 5.696}, "sites": [["Rb", "4c", 0, 0.1265, 0.25], ["Pb", "4c", 0, 0.3971, 0.25], ["Cl", "4c", 0, 0.7524, 0.25], ["F", "8e", 0.2756, 0, 0]]}}, "values": {"formation_energy_eV_per_atom": -2.413, "energy_above_hull_meV_per_atom": 11, "cohesive_energy_eV_per_atom": 3.74, "band_gap_eV": 4.76, "gap_is_direct": false, "least_direct_gap_eV": 4.77, "density_g_per_cm3": 5.26, "volume_Å3_per_atom": 23.13, "magnetic_order": "none", "formation_energy_with_spin_orbit_eV_per_atom": -2.345, "band_gap_with_spin_orbit_eV": 4.33, "least_direct_gap_with_spin_orbit_eV": 4.35, "dimensions_of_bonding": 3, "is_polar": false, "nearest_neighbours_Å": {"Pb–F": 2.34, "Rb–F": 2.78, "Rb–Cl": 3.33}, "neighbours": {"Rb": "4 F at 2.78 Å and 4 Cl (2 at 3.33 and 2 at 3.45 Å) [RbF₄Cl₄ square antiprism]", "Pb": "4 F at 2.34 Å [PbF₄, all to one side, with angles of 69, 75 and 113°]", "Cl": "4 Rb (2 at 3.33 and 2 at 3.45 Å)", "F": "2 Pb at 2.34 Å (111° apart) and 2 Rb at 2.78 Å"}, "shortest_distances_of_other_pairs_Å": {"Rb–Pb": 3.71, "Pb–Pb": 3.86}, "lowest_mixture_of_other_formulas": [{"formula": "PbF2", "space_group": "Fm-3m", "share_of_atoms": 0.6, "formation_energy_eV_per_atom": -2.557, "structure_is_from": "the Materials Project"}, {"formula": "RbCl", "space_group": "Fm-3m", "share_of_atoms": 0.4, "formation_energy_eV_per_atom": -2.225, "structure_is_from": "the Materials Project"}], "energy_above_that_mixture_meV_per_atom": 11}, "notes_on_the_results": {"notes": ["Through its 4 F, Pb shares edges with 2 Pb. That count leaves out Rb and Cl.", "No moments survive from a start with parallel spins.", "The band gap is indirect, from a point near k = (0.5, 0, 0) to a point near k = (0.38, 0, 0). At their nearest, the two edges' k-points lie 0.12 Å⁻¹ apart. The least direct gap lies at a point near k = (0.38, 0, 0). Here k is in the reciprocal axes of the conventional cell."]}, "run_times": {"relaxation_and_ground_state": ["The learned potential PET-MAD, first guess at the structure, which DFT may not use (10 atoms): 15 s on 4 vCPUs (AMD EPYC).", "r²SCAN single point, 3 runs (10 atoms): from 8 s (36 k-points) to 18 s (48 k-points, spin-polarised) on 4 vCPUs (Intel Xeon), summing to 43 s.", "r²SCAN relaxation (10 atoms, 48 k-points, 5 steps): 20 s on 4 vCPUs (Intel Xeon).", "r²SCAN single point with band energies, 2 runs (10 atoms, 48 k-points): 15 s (bands at 30 k-points) and 21 s (bands at 64 k-points) on 4 vCPUs (Intel Xeon).", "r²SCAN+SOC single point with band energies, 2 runs (10 atoms, 36 k-points): 12 s (bands at 12 k-points) and 15 s (with a search for the band edges over many further k-points) on 16 vCPUs (Intel Xeon).", "Together these used 15 vCPU-minutes."]}}